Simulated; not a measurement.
{"formula": "YNiGa4", "space_group": "Cmcm", "property": "phonon-limited electrical resistivity", "method": {"name": "Harmonic phonons and their coupling to the electrons by linear response in r²SCAN, without spin–orbit coupling, and then the Boltzmann equation, whose result our own script scales to the converged plasma energy", "program": "dft", "known_error": "In our tests it gave 0.35 to 1.6 times the measured resistivities of 37 compounds, and typically 0.85 times."}, "notes": ["The mesh of phonons stands for a supercell 12 Å wide. The electrons' smearing of 0.4 eV, with which the phonons were calculated, can hide a weak charge-density wave. For the sums over the Fermi surface, the phonons and their coupling were interpolated onto a much denser mesh.", "The resistivity that is given without an axis is the inverse of the conductivity's mean over directions, the mean free path is a mean too, and the plasma energy a root mean square.", "In our tests on 20 superconductors, λ in r²SCAN was typically 1.5 times the value inferred from experiment."], "structure": {"cell": {"a": 4.06, "b": 15.184, "c": 6.543}, "sites": [["Y", "4c", 0, 0.3815, 0.25], ["Ni", "4c", 0, 0.7242, 0.25], ["Ga", "4a", 0, 0, 0], ["Ga", "4c", 0, 0.5717, 0.25], ["Ga", "8f", 0, 0.1865, 0.0524]], "relaxed_in": "r²SCAN", "starting_structure": "a calculated one from the Materials Project"}, "values": {"resistivity_300K_microohm_cm": 22, "resistivity_by_axis_300K_microohm_cm": {"a": 16, "b": 36, "c": 21}, "resistivity_rise_300K_percent_per_K": 0.35, "resistivity_77K_microohm_cm": 3.9, "resistivity_of_8nm_wire_along_best_of_three_axes_300K_microohm_cm": 31, "current_weighted_mean_free_path_300K_nm": 7.8, "drude_lifetime_300K_fs": 9.7, "electronic_thermal_conductivity_by_wiedemann_franz_300K_W_per_m_K": 34, "plasma_energy_eV": 4.8, "plasma_energy_by_axis_eV": {"a": 5.5, "b": 3.7, "c": 5.0}, "root_mean_square_fermi_speed_1e6_m_per_s": 0.69, "states_of_both_spins_at_fermi_level_per_eV_per_atom": 0.31, "electron_phonon_coupling_lambda": 0.45, "transport_electron_phonon_coupling": 0.47, "phonon_energy_below_which_half_of_the_transport_coupling_lies_meV": 13, "phonon_energy_below_which_half_of_the_resistivity_at_77K_lies_meV": 12}, "ground_state": {"method": "r²SCAN", "program": "dft", "energy_above_hull_meV_per_atom": 8, "magnetic_order": "none"}, "notes_on_the_results": {"notes": ["In μΩ cm, the resistivity is 1207 times the transport coupling, λ_tr, over the square of the plasma energy in eV, times 0.97 for how fully 300 K excites the phonons, and times 0.92 for the rest: the current favours the states that scatter least, and the bands change within kT of the Fermi level. The rise with temperature and the value at 77 K are by Ziman's formula, which at 77 K lay 10 to 80% above the full Boltzmann equation in our tests.", "The wire is a square one along a, the best of three directions at right angles, whose walls scatter every electron diffusely. Wires in other directions may differ: in our two tests on cubic metals, they gave up to 7% more in NiAl, and about twice as much in ReO₃.", "The mean free path isn't scaled to the converged plasma energy, and its convergence with the mesh for the Fermi surface wasn't checked. With an eighth of the points on the mesh for the Fermi surface, the resistivity comes out within 1%, and the wire's differs by under 1%. The density of states on the mesh for the Fermi surface is 4% above the converged one, so λ is probably about as much too high. The figure that is given for the states at the Fermi level is the converged one, and not the mesh's. The phonons' own mesh wasn't refined. At q = (0, 0, 0.5), q = (0, 1, 0), q = (0.5, 0.5, 0) and q = (0.5, 0.5, 0.5) in the reciprocal axes of the cell that is given, where a distortion would double the primitive cell, the phonons are merely interpolated, so an instability there could be missed."]}, "run_times": {"this_property": ["r²SCAN single point, 2 runs (12 atoms): 11 s (48 k-points) and 19 s (480 k-points) on 4 vCPUs.", "r²SCAN relaxation (12 atoms, 200 k-points, 3 steps): 13 s on 4 vCPUs (AMD EPYC 9R45).", "r²SCAN DFPT electron–phonon coupling with its ground state, Boltzmann resistivity and Eliashberg equations (12 atoms, 162 k-points, 6-point q-mesh, 3,072-point fine k- and q-mesh): 71 min on 60 vCPUs (Intel Xeon).", "Together these used 71 vCPU-hours."]}}